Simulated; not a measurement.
{"formula": "Y4Al2O9", "space_group": "P2_1/c", "property": "point defect", "of": {"defect": "interstitial H"}, "method": {"name": "DD-RSH-CAM supercell at one k-point, with the atoms held where r²SCAN left them after a search in PBEsol, and corrected for its size", "program": "VASP 6.6.1, with our DFT code for the band gap and the permittivities, and pydefect 0.10.1 for the correction", "known_error": "Hydrogen's levels were 0.13 eV from measured ones on average in eight semiconductors, though in wide gaps it came out deep where a shallow state is also seen."}, "notes": ["Charges from +1 to −1 were calculated, in a supercell of 120 atoms whose images lie 11.2 Å apart. There, at one mean-value k-point, away from Γ, VASP relaxed eleven defect structures with PBEsol, and then, with r²SCAN, the best at each charge that the defect held. A relaxation stops, often at its first step in the second functional, once it is predicted to gain under 4 meV more in the first or 8 meV in the second, and that gain is counted. One that runs out of steps may have up to 50 meV left. The size correction (after Kumagai and Oba) uses a static permittivity of 11.9 to 15.7 by axis.", "Only its likeliest places were calculated, so a lower one may have been missed. Only the nearest neighbours are listed, so longer bonds may be left out.", "In our tests on nine oxides of Zn, Cd or main-group metals, DD-RSH-CAM's gap was always wider than the measured one, by 0.7 eV on average. So this gap may be too wide, and levels may lie nearer one edge or both than is given.", "The remaining notes are on the crystal's structure and ground state.", "The gap in r²SCAN is typically 20 to 30% too narrow, by our tests."], "caution": "Some of these results are doubtful; see the notes after them.", "structure": {"cell": {"a": 7.373, "b": 10.47, "c": 11.136, "beta": 108.53}, "sites": [["Y", "4e", 0.0232, 0.0956, 0.3064], ["Y", "4e", 0.1624, 0.621, 0.5845], ["Y", "4e", 0.3394, 0.1272, 0.9382], ["Y", "4e", 0.476, 0.6098, 0.2146], ["Al", "4e", 0.217, 0.1798, 0.6277], ["Al", "4e", 0.3459, 0.6777, 0.886], ["O", "4e", 0.0738, 0.2349, 0.4807], ["O", "4e", 0.0777, 0.506, 0.3932], ["O", "4e", 0.2115, 0.0171, 0.653], ["O", "4e", 0.2107, 0.7366, 0.2526], ["O", "4e", 0.2309, 0.2387, 0.2687], ["O", "4e", 0.304, 0.5185, 0.8389], ["O", "4e", 0.3628, 0.731, 0.0378], ["O", "4e", 0.4334, 0.2391, 0.6163], ["O", "4e", 0.436, 0.5074, 0.608]], "relaxed_in": "r²SCAN", "starting_structure": "a measured one from the Crystallography Open Database"}, "values": {"host_band_gap_eV": 7.7, "stable_charges": null, "transition_levels": [{"charges": "+1/-1", "above_valence_band_eV": null, "below_conduction_band_eV": null}]}, "ground_state": {"method": "r²SCAN", "program": "our DFT code", "energy_above_hull_meV_per_atom": 20, "magnetic_order": "none"}, "notes_on_the_results": {"notes": ["VASP then ran DD-RSH-CAM on two of the defect's structures and on the perfect cell, with the atoms held. Those are the states that were stable in r²SCAN or might become so, and the hybrid hasn't tested any other charge. The valence-band top is the perfect cell's highest level, moved by r²SCAN's step from its k-point to the true top, and the gap of 7.7 eV is DD-RSH-CAM's by our DFT code. DD-RSH-CAM's share of exact exchange falls from 100% at short range to 29% at long range, which is the inverse of the crystal's electronic permittivity, and is half way between at 0.3 Å.", "As the Fermi level rises through the gap, the defect's charge seems to go from +1 to −1. (+1/−1) isn't settled: at a charge of 0, the search for a trapped electron found only one that has at most a quarter of its orbital on any one atom, and whose depth this method can't give. Such a carrier can still be a small polaron that one atom shares with its neighbours. By r²SCAN or r²SCAN+rVV10, with the self-interaction taken out, most that we examined had over two thirds of their orbital on seven atoms. Whatever that state's energy, the charges +1 and −1 cross 5.25 eV above the valence-band top and 2.45 eV below the conduction-band bottom, so the donor level is at least that deep. The charge of −1 may not be stable at all, since the state at a charge of 0 may lie lower.", "Counting from the valence-band top, the study from r²SCAN's energies, in HSE06's gap of 6.0 eV, has (+1/−1) unsettled at 3.86 eV.", "At a charge of +1, it has 1 O at 1.02 Å. At a charge of −1, it has 2 Al at 1.89 to 1.92 Å and 1 Y at 2.43 Å."]}, "run_times": {"this_property": ["Our DFT code, r²SCAN DFPT permittivity and Born charges with their ground state (60 atoms, 12 k-points, further k-points of its own for the field's response): 46 s on 16 vCPUs (AMD EPYC).", "Our DFT code, RPA@r²SCAN dielectric matrix at one q-point with its ground state (60 atoms, 2 k-points, 3,400 empty bands, 100 eV screening cutoff): 6.1 min on 16 vCPUs (AMD EPYC).", "Our DFT code, DD-RSH-CAM single point (60 atoms, 6 k-points): 2.9 min on 32 vCPUs (AMD EPYC).", "Our DFT code, DD-RSH-CAM's screened stand-in single point with band energies (60 atoms, 6 k-points, bands at 1 k-point): 3.2 min on 32 vCPUs (AMD EPYC).", "Our DFT code, r²SCAN single point (60 atoms, 12 k-points): 19 s on 4 vCPUs (AMD EPYC 9R45).", "Our DFT code, HSE06 single point with band energies (60 atoms, 6 k-points, bands at 1 k-point): 3.1 min on 32 vCPUs (AMD EPYC).", "Our DFT code, r²SCAN single point with band energies (60 atoms, 24 k-points, bands at 4 k-points): 19 s on 16 vCPUs (AMD EPYC).", "Our DFT code, r²SCAN DFPT Γ-point phonons, permittivity and Born charges with their ground state (60 atoms, 12 k-points, further k-points of its own for the field's response): 4.7 min on 16 vCPUs (AMD EPYC).", "pydefect, finite-size charge corrections, 17 runs: 2 to 5 s each on 4 vCPUs, summing to 44 s.", "Its runs, timed or not, include those on the perfect crystal, and the semilocal search for the defect's structures."]}}